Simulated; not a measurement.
{"formula": "Sr4Hf2.286Ti0.714O10", "space_group": "I4/mmm", "property": "random alloy", "of": {"alloy": "Sr4(Hf1-xTix)3O10", "x": 0.238}, "method": {"name": "r²SCAN on a special quasirandom cell of 119 atoms, at 0 K and without the entropy of mixing; the gap is HSE06's without spin–orbit coupling, self-consistent on one k-point, plus what a dense mesh adds in the end members, and with degenerate band edges averaged", "program": "The DFT code, and icet 4.0 for the arrangement", "known_error": "In our tests on 35 oxides of early transition metals to which it gave over 4 eV, HSE06's gap was always wider than the measured one, mostly an edge of absorption, by 1.0 eV on average; in 15 alloys, mostly of tetrahedral semiconductors, its bowing was 0.2 eV off on average."}, "notes": ["The gap with spin–orbit coupling is HSE06's, less the 0.02 eV that the coupling takes from the end members' gaps in r²SCAN, in proportion.", "In our tests two codes' mixing energies differed by up to 1.3 meV per atom, which here would be 0.04 eV in the interaction parameter.", "The distances are means over each shared site's 6 nearest atoms.", "Ti is spread evenly over 2 kinds of site, though real atoms may prefer one.", "The formation energy is relative to fcc Sr (ferromagnetic in r²SCAN, unlike the real metal; the moments lower that metal by about 8 meV per Sr atom), hcp Hf, ω-Ti (lower in r²SCAN than its usual form) and O₂ molecules.", "Coordinates of k are in the reciprocal axes of the conventional cell."], "structure": {"cell": {"a": 4.064, "c": 28.743}, "sites": [["Sr", "4e", 0, 0, 0.2958], ["Sr", "4e", 0, 0, 0.4309], [{"Hf": 0.762, "Ti": 0.238}, "2a", 0, 0, 0], [{"Hf": 0.762, "Ti": 0.238}, "4e", 0, 0, 0.1413], ["O", "4c", 0, 0.5, 0], ["O", "4e", 0, 0, 0.0699], ["O", "4e", 0, 0, 0.2115], ["O", "8g", 0, 0.5, 0.1403]], "relaxed_in": "r²SCAN", "starting_structure": "one between the relaxed Sr4Hf3O10 and Sr4Ti3O10, both begun in the structure of Sr4Hf3O10, which is a calculated one from the Materials Cloud three-dimensional crystals database, as copied in the data set Massive Atomic Diversity"}, "values": {"band_gap_eV": 4.4, "band_gap_with_spin_orbit_eV": 4.38, "gap_type": "indirect", "valence_top_at": "zone-boundary point k = (0.5, 0.5, 0)", "conduction_bottom_at": "Γ", "least_direct_gap_eV": 4.63, "bowing_at_this_x_eV": 2.37, "end_members_gaps_in_this_structure_eV": {"Sr4Hf3O10": 5.29, "Sr4Ti3O10": 3.36}, "mixing_energy_meV_per_atom": -2.8, "interaction_parameter_eV_per_shared_site": -0.086, "formation_energy_eV_per_atom": -3.514, "density_g_per_cm3": 6.67, "volume_Å3_per_atom": 13.96, "volume_above_vegards_law_percent": -0.5, "mean_nearest_neighbour_distances_Å": {"Hf–O": 2.07, "Ti–O": 1.98}}, "ground_state": {"method": "r²SCAN", "program": "dft", "energy_above_hull_meV_per_atom": 25}, "notes_on_the_results": {"notes": ["By a learned potential, Sr4Hf3O10 would distort in this structure and gain 16 meV per atom. Its energy and volume leave that out, while the alloy's cell was free to distort, so the mixing energy may be too low, and the departure from Vegard's law may be the distortion's.", "Among measured and predicted phases the hull is of SrHfO3 (Pnma), Sr2TiO4 (I4/mmm) and SrO (Fm-3m), and lies 28 meV per atom below the end members in this structure, from which the mixing energy is taken.", "The structure is the supercell's average, in Sr4Hf3O10's symmetry, and the atoms lie up to 0.45 Å from its sites. A learned potential took the relaxation's first steps, and DFT finished it."]}, "run_times": {"this_property": ["r²SCAN single point, 3 runs (17 atoms): from 6 s (25 k-points) to 12 s (49 k-points, spin-polarised) on 4 vCPUs (AMD EPYC), summing to 29 s.", "r²SCAN relaxation (17 atoms, 49 k-points, 4 steps): 10 s on 4 vCPUs (AMD EPYC).", "r²SCAN single point with band energies, 2 runs (17 atoms, 49 k-points): 7 s (bands at 7 k-points) and 12 s (bands at 34 k-points) on 4 vCPUs (AMD EPYC).", "r²SCAN+SOC single point with band energies (17 atoms, 25 k-points, bands at 9 k-points): 7 s on 16 vCPUs (AMD EPYC).", "The learned potential PET-MAD, first guess at the structure, which DFT may not use (17 atoms): 13 s on 4 vCPUs (Intel Xeon).", "r²SCAN single point, 4 runs (17 atoms): from 12 s to 16 s (both of those: 56 k-points) on 4 vCPUs (AMD EPYC), summing to 56 s.", "r²SCAN relaxation (17 atoms, 49 k-points, 4 steps): 10 s on 4 vCPUs (Intel Xeon).", "r²SCAN relaxation (119 atoms, 2×2×2 k-mesh, 8 steps): 2.9 min on 16 vCPUs (AMD EPYC).", "r²SCAN single point with band energies, 4 runs (17 atoms): from 6 s (7 k-points, bands at 2 k-points) to 16 s (49 k-points, bands at 44 k-points) on 4 vCPUs (AMD EPYC), summing to 38 s.", "r²SCAN single point with band energies (119 atoms, 1 k-point, bands at 3 k-points): 27 s on 16 vCPUs (AMD EPYC).", "The learned potential PET-MAD, relaxations of the shaken end members, with the choice of their supercell (119 atoms): 99 s on 4 vCPUs (Intel Xeon).", "HSE06 single point with band energies, 4 runs (17 atoms, bands at 2 k-points): from 12 s (49 k-points) to 24 s (7 k-points) on 16 vCPUs (AMD EPYC), summing to 74 s.", "icet and the learned potential PET-MAD, search for a special quasirandom structure, and its relaxation to start DFT from (119 atoms): 98 s on 4 vCPUs (Intel Xeon).", "r²SCAN+SOC single point with band energies, 2 runs (17 atoms, 7 k-points, bands at 2 k-points): 13 to 21 s each on 4 vCPUs (AMD EPYC).", "HSE06 single point with unfolded bands (119 atoms, 1 k-point, bands at 2 k-points): 67 min on 16 vCPUs (AMD EPYC).", "Together these used 20 vCPU-hours.", "Of these, the runs added for a random alloy's supercell (methods run: r²SCAN, a learned potential, HSE06, r²SCAN+SOC) used 19 vCPU-hours.", "A calculation may also rest on runs that weren't added for it.", "Its runs, timed or not, include those on its pure end members."]}}